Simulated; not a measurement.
{"formula": "CaY2Rh9", "space_group": "R-3m", "property": "relaxed structure and formation energy", "method": {"name": "r²SCAN", "program": "dft", "known_error": "On alloys and other crystals with few anions or none in our tests, it missed measured formation enthalpies by 0.05 eV per atom and volumes by 1.5% on average. Its competing phases and elements may have used any of our builds. Put on one zero, their energies agreed within 0.13 meV per atom in nine of ten, but about one magnetic run in fifty ended in another state."}, "notes": ["A learned potential took the relaxation's first steps, and DFT finished it. No distortion of lower symmetry was looked for, except any that an order of spins or orbitals brings, so the crystal may be unstable against one.", "The hull is built from a list of measured and predicted phases of these elements, in the same method. Most of those were relaxed by a learned potential and then loosely by DFT, which in a few left the potential's cell as it was.", "In our tests the cohesive energies of 22 transition metals missed by 0.4 eV per atom on average, and a compound carries its elements' errors in proportion.", "The states at the Fermi level are averaged over about 0.1 eV.", "A label such as Rh1 counts that element's sites, in the structure's order.", "The formation energy is relative to fcc Ca, hcp Y (ferromagnetic in r²SCAN, unlike the real metal; the moments lower that metal by about 40 meV per Y atom) and fcc Rh.", "Our list of phases has no other structure of this formula, so none was compared."], "structure": {"cell": {"a": 5.242, "c": 25.949}, "sites": [["Ca", "3a", 0, 0, 0], ["Y", "6c", 0, 0, 0.1378], ["Rh", "3b", 0, 0, 0.5], ["Rh", "6c", 0, 0, 0.3325], ["Rh", "18h", 0.1671, 0.8329, 0.251]], "relaxed_in": "r²SCAN", "before_relaxation": {"source": "a calculated one from the Alexandria database", "space_group": "R-3m", "cell": {"a": 5.285, "c": 26.22}, "sites": [["Ca", "3a", 0, 0, 0], ["Y", "6c", 0, 0, 0.1381], ["Rh", "3b", 0, 0, 0.5], ["Rh", "6c", 0, 0, 0.3329], ["Rh", "18h", 0.1666, 0.8334, 0.2506]]}}, "values": {"formation_energy_eV_per_atom": -0.499, "energy_above_hull_meV_per_atom": 14, "cohesive_energy_eV_per_atom": 5.44, "band_gap_eV": 0.0, "states_at_fermi_level_per_eV_per_atom": 0.98, "unenhanced_sommerfeld_coefficient_mJ_per_K2_per_mol_of_atoms": 2.3, "density_g_per_cm3": 9.23, "volume_Å3_per_atom": 17.15, "magnetic_order": "none", "dimensions_of_bonding": 3, "is_polar": false, "nearest_neighbours_Å": {"Rh–Rh": 2.6, "Y–Rh": 2.99, "Ca–Rh": 3.03}, "neighbours": {"Ca": "18 Rh (6 at 3.03 and 12 at 3.38 Å) and 2 Y at 3.58 Å", "Y": "12 Rh (6 at 2.99, 3 at 3.12 and 3 at 3.31 Å), 3 Y at 3.38 Å and 1 Ca at 3.58 Å", "Rh1": "6 Rh at 2.66 Å and 6 Y at 3.12 Å [icosahedron]", "Rh2": "9 Rh (3 at 2.60, 3 at 2.63 and 3 at 3.03 Å) and 3 Ca at 3.03 Å", "Rh3": "7 Rh at 2.60 to 2.66 Å, 3 Y (2 at 2.99 and 1 at 3.31 Å) and 2 Ca at 3.38 Å [icosahedron]"}, "lowest_mixture_of_other_formulas": [{"formula": "CaYRh4", "space_group": "F-43m", "share_of_atoms": 0.5, "formation_energy_eV_per_atom": -0.627, "structure_is_from": "Alexandria"}, {"formula": "YRh3", "space_group": "P6_3/mmc", "share_of_atoms": 0.333, "formation_energy_eV_per_atom": -0.598, "structure_is_from": "the Materials Project"}, {"formula": "Rh", "share_of_atoms": 0.167}], "energy_above_that_mixture_meV_per_atom": 14}, "notes_on_the_results": {"notes": ["No lower state came from starting with parallel or opposed spins."]}, "run_times": {"relaxation_and_ground_state": ["The learned potential PET-MAD, first guess at the structure, which DFT may not use (12 atoms): 13 s on 4 vCPUs (Intel Xeon).", "r²SCAN single point, 16 runs (12 atoms): from 10 s (49 k-points, spin-polarised) to 52 s (196 k-points, spin-polarised, light settings) on 4 vCPUs (Intel Xeon), summing to 8.4 min.", "r²SCAN single point, 4 runs (spin-polarised, light settings): from 21 s (24 atoms, 98 k-points) to 54 s (24 atoms, 100 k-points) on 16 vCPUs (Intel Xeon), summing to 2.4 min.", "r²SCAN relaxation (12 atoms, 196 k-points, 5 steps): 14 s on 16 vCPUs (Intel Xeon).", "r²SCAN single point with band energies (12 atoms, 256 k-points, bands at 150 k-points): 23 s on 16 vCPUs (Intel Xeon).", "Together these used 83 vCPU-minutes."]}}